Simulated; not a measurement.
{"formula": "K5NaP2", "space_group": "P6_3/mmc", "property": "spin–orbit splittings at the band edges", "method": {"name": "r²SCAN with spin–orbit coupling", "program": "dft", "known_error": "In our tests on 11 semiconductors with no atom heavier than tellurium, r²SCAN's split-off energies were typically 5% under the measured ones (in Carrier and Wei, arXiv:cond-mat/0403409), while its gaps are usually too narrow, and its spin splittings have had only one test against measurement (Sakano et al., arXiv:1205.3005)."}, "notes": ["The bands, and so the gap, were made self-consistent with spin–orbit coupling, with no atom moved.", "The crystal has an inversion, which with time reversal keeps every level twofold, so no band's spins are split."], "caution": "The crystal's structure or ground state is in some doubt; see the notes after the results.", "values": {"r²SCAN_gap_without_the_coupling_eV": 0.53, "r²SCAN_gap_with_the_coupling_eV": 0.53, "valence_top_at": "M", "conduction_bottom_at": "Γ", "valence_spin_splitting_meV": 0, "valence_spin_splitting_coefficient_α_eV_Å": 0, "conduction_spin_splitting_meV": 0, "conduction_spin_splitting_coefficient_α_eV_Å": 0}, "structure": {"cell": {"a": 5.702, "c": 19.714}, "sites": [["K", "2c", "1/3", "2/3", 0.25], ["K", "4e", 0, 0, 0.1209], ["K", "4f", "1/3", "2/3", 0.0514], ["Na", "2d", "1/3", "2/3", 0.75], ["P", "4f", "1/3", "2/3", 0.6154]], "relaxed_in": "r²SCAN+rVV10", "starting_structure": "a calculated one from the Alexandria database"}, "ground_state": {"method": "r²SCAN+rVV10", "program": "dft", "energy_above_hull_meV_per_atom": 57, "magnetic_order": "none"}, "notes_on_the_results": {"notes": ["Without the coupling, neither edge is a threefold level that lies clear of the other bands, so no split-off energy is given.", "The remaining notes are on the crystal's structure and ground state.", "In r²SCAN+rVV10, a gap as narrow as this crystal's is often half the real one, or less."]}, "run_times": {"this_property": ["r²SCAN single point, 2 runs (16 atoms): 12 s (32 k-points) and 16 s (98 k-points) on 4 vCPUs (Intel Xeon).", "r²SCAN single point with band energies (16 atoms, 72 k-points, bands at 47 k-points): 18 s on 16 vCPUs (Intel Xeon).", "r²SCAN single point with band energies (16 atoms, 72 k-points, bands at 8 k-points): 15 s on 4 vCPUs (Intel Xeon).", "r²SCAN+SOC single point with band energies (16 atoms, 50 k-points, with a search for the band edges over many further k-points): 25 s on 16 vCPUs (Intel Xeon).", "Together these used 14 vCPU-minutes."]}}